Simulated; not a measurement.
{"fragment": "Cu(P(CH3)3)(acac)", "formula": "CuPC8H16O2", "covered_by": "acac*, 3 in the cell, or 1.6 a nm²", "abbreviations": {"acac": "acetylacetonate, C5H7O2"}, "face": "θ-CuAl₂(001)", "about": "Part of a network of reactions for the thermal atomic layer deposition of CuAl2 on itself. The slab was cut from the crystal at rev-vdW-DF2's lattice (a = 6.044, c = 4.870 Å), and is 7.1 Å thick, with its lowest 55% of atoms held and Al outermost. In rev-vdW-DF2 it had the lowest surface energy of 29 endings of 9 low-index faces that aren't polar, each in its smallest cell, at chemical potentials midway between those of the film's equilibria with its two neighbouring solids. In rev-vdW-DF2's tests of this slab with Cl, CO and an adatom, a finer k-mesh than the energies' moved an energy of adsorption by up to 0.07 eV (5.8%), a wider cell (where the site was the same) by 0.02 eV (1.8%), and more held layers by 0.10 eV (8.0%), where the percentages are of those energies' mean size. The film is taken to be this form of the crystal, though it may grow in another, or be amorphous.", "method": "Plane-wave PAW DFT in our DFT code. rev-vdW-DF2 made the structures and vibrations, from starts that learned potentials proposed, and r²SCAN+rVV10, optB88-vdW and RPBE are single points on those structures. optB88-vdW is close kin to rev-vdW-DF2, so their agreement shows little. RPBE has no dispersion, so it binds large fragments too weakly, to the slab and to each other. A star marks what is adsorbed. Energies are electronic, with no zero-point energy unless they say so. PET-MAD ran with D3 dispersion. The slab is Al80Cu30, with its lowest 60 atoms held, in a cell of 1.83 nm² by 27.5 Å, with a dipole correction. Its k-mesh is 2×2 shifted for structures and 3×3 for energies, which are extrapolated from a Gaussian smearing of 0.2 eV. Each energy had a search for lower electronic states. rev-vdW-DF2's also tested for a magnet, and the other methods have spin only where it found one. In a bond or a structure the slab's atoms are marked (s) and the layer's (l), and z is from the slab's highest atom under the layer alone. Atoms count as bonded within 1.22 times the sum of their covalent radii plus 0.1 Å, and hollows of different stacking aren't told apart. Wavenumbers are with the slab held still, so by the reduced mass the stretch of a bond to one of its atoms is too low, by up to about half where that atom is much the lighter. The layer is held still too, so the stretch of a heavy atom's bond to one of its light atoms can be several times too low. The layer's copies are spectators, and whatever the equation names is added to them. Every structure has that same count, which stay whole on the slab but are arranged anew, and its energy is taken against the layer alone, as its own search arranged it, which needn't be the lowest way. What is added can squeeze the spectators into the rest of a small cell, which can cost more than on a wide face at this coverage. Only a metal atom that is added, bare or in a complex, may bond to spectators, and not if one of its ligands is their like. Any other bond to one counts as another species, and so as another step. Whether such a layer would form, or last at a process's temperature, isn't tested here.", "the_layer_alone_in_rev-vdW-DF2": {"copies_by_their_bonds": {"C to 1 Al; O to 2 Al (×2)": 2, "C to 1 Al; O to 1 Al; O to 2 Al": 1}, "it_rebuilds_the_face": "It moves atoms of the slab by up to about 0.9 Å."}, "known_errors": ["Against 9 binding energies of H, O and small molecules on Ru, Rh and Ir, derived from measurements, the mean absolute error was 0.33 eV (29% of the mean size) in rev-vdW-DF2, 0.49 (43%) in r²SCAN+rVV10, 0.33 (29%) in optB88-vdW and 0.29 (25%) in RPBE. In rev-vdW-DF2, all of them were too strong. RPBE's error is mostly that of NH₃ and two alkanes, which it binds too weakly or not at all. In rev-vdW-DF2, 7 differences between them of over 0.2 eV (0.61 on average) were 25% off, and 100% had the right sign. So rev-vdW-DF2 missed our pass mark (0.2 eV and 25%, with differences under 50% off and 85% right in sign). Trends between faces are barely tested. No measured case had a halogen, a precursor or a large ligand, or was on Mo or a compound.", "In all 26 whole reactions that were checked against tabulated enthalpies (of metal halides, carbonyls and RuO₄), all four methods put the way from the gaseous precursor to the film too far uphill, by a mean 1.6 to 1.9 eV a molecule (47% to 57% of the mean size). Their spread doesn't show this error, and how it's shared among the steps is unknown.", "That check is of clean faces. Among spectators only two values were checked, water's binding among O on Ru and CO's barrier to burning among O on Rh (with 0.44 of a layer, against the measured 0.5), and the mean absolute error was 0.18 eV (20% of the mean size) in rev-vdW-DF2, 0.33 (37%) in r²SCAN+rVV10, 0.18 (21%) in optB88-vdW and 0.27 (30%) in RPBE. These are too few for a pass.", "A lower arrangement may exist. A fragment that is no step's reactant has seldom had such a start.", "Of 161 random states and tops on covered faces, a search twice as long from another seed found one lower by over 0.1 eV for 29 (18%), by 1.12 eV at most, and only a higher one for 25. It found one for 1 of the 2 that had none.", "In 14 random cases with no spin in the narrower cells, VASP's r²SCAN+rVV10 gave the saddles' heights over their two ends within 0.008 eV of this program's on average (1.0% of their mean size), and 0.04 eV at worst."], "search": "The learned potential PET-MAD relaxed 112 starts, and then 96 changes to the lowest. The starts brought the free molecule down onto the layer or into a hole in it, or took its poses from the clean face, so a lower form may lie behind a barrier. One more had DFT's state on the clean face, held while the spectators settled. Some were set aside, as it broke up (16 starts). Another learned potential relaxed the lowest again. DFT relaxed 5 of the proposed structures.", "reaction": "Cu(P(CH3)3)(acac)(g) → Cu(P(CH3)3)(acac)*", "its_energy_eV": {"covered": {"rev-vdW-DF2": -3.71, "r²SCAN+rVV10": -3.98, "optB88-vdW": -4.13, "RPBE": -0.98, "range": "3.15 eV, 98% of their mean size (0.42 eV without RPBE)", "signs": "agree"}, "clean": {"rev-vdW-DF2": -3.72, "r²SCAN+rVV10": -3.98, "optB88-vdW": -3.98, "RPBE": -1.76}}, "rise_from_the_clean_face_eV": {"rev-vdW-DF2": 0.02, "r²SCAN+rVV10": 0.0, "optB88-vdW": -0.14, "RPBE": 0.78, "range": "0.92 eV, 391% of their mean size (0.16 eV without RPBE)", "signs": "differ, but only by RPBE's"}, "in_rev-vdW-DF2": {"bonded": "Cu to 3 Al; O to 1 Al; C to 1 Al; O to 2 Al", "bonded_on_the_clean_face": "Cu to 3 Al; O to 1 Al; C to 1 Al; O to 2 Al", "bonds_to_the_slab_Å": {"Cu1–Al(s)": [2.4, 2.47, 2.59], "O7–Al(s)": [1.85], "C10–Al(s)": [2.08], "O15–Al(s)": [1.88, 1.9]}, "own_bonds_Å": {"C2–C6": 1.5, "Cu1–O7": 2.19, "C6–O7": 1.37, "C6–C8": 1.35, "C8–C10": 1.48, "C10–C11": 1.52, "C10–O15": 1.52, "Cu1–P20": 2.28, "C16–P20": 1.83, "P20–C21": 1.83, "P20–C25": 1.84}, "bader_charge_e": -2.99, "bader_charges_e": {"Cu1": -0.69, "C2": 0.03, "C6": 0.48, "O7": -1.32, "C8": -0.07, "C10": -0.18, "C11": 0.01, "O15": -1.42, "C16": -0.54, "P20": 1.52, "C21": -0.54, "C25": -0.51}, "work_function_eV": {"the_layer_alone": 3.51, "with_it": 3.14}, "to_the_nearest_spectators_Å": ["H13–H(l) 2.40", "H17–O(l) 2.59", "Cu1–H(l) 2.80"], "structure_Å": "Cu1 0.00 0.00 0.91; C2 -2.27 -0.76 2.91; H3 -2.22 0.20 2.36; H4 -3.22 -0.78 3.46; H5 -1.45 -0.77 3.64; C6 -2.17 -1.92 1.97; O7 -1.06 -1.90 1.16; C8 -3.11 -2.88 1.90; H9 -3.96 -2.78 2.58; C10 -3.22 -4.04 1.00; C11 -3.62 -5.28 1.79; H12 -4.57 -5.09 2.31; H13 -3.77 -6.16 1.14; H14 -2.85 -5.53 2.54; O15 -1.91 -4.35 0.29; C16 1.58 -1.75 3.28; H17 2.05 -2.32 2.47; H18 2.22 -1.81 4.18; H19 0.60 -2.21 3.50; P20 1.34 -0.01 2.76; C21 3.04 0.61 2.53; H22 3.63 0.48 3.45; H23 3.52 0.06 1.70; H24 3.01 1.68 2.25; C25 0.89 0.83 4.33; H26 0.98 1.92 4.20; H27 -0.14 0.60 4.63; H28 1.58 0.51 5.13; Al(s) 0.49 2.03 -0.63; Al(s) -1.50 0.19 -1.05; Al(s) 1.44 -0.83 -0.82; Al(s) -1.12 -2.80 -0.47; Al(s) -4.39 -3.46 -0.62; Al(s) -2.10 -5.71 -0.99; H(l) -4.96 -7.84 2.35; O(l) 3.59 -3.87 1.07; H(l) -1.42 2.35 1.46"}, "doubts": ["Some of these results are doubtful; see the notes after them."], "notes_on_the_results": {"doubts": ["Cu(P(CH3)3)(acac)*, with the layer, moves an atom of the slab by about 0.89 Å, so it doesn't simply lie on the face as that was cut.", "In rev-vdW-DF2 1 of 5 starts of Cu(P(CH3)3)(acac)* didn't stay as they were. The lowest of those became Cu(P(CH3)3)* + acac*, 0.34 eV above the given state, which may be short-lived.", "On PET-MAD 16 of 112 starts of Cu(P(CH3)3)(acac)* broke up, so it may split where it reaches the slab, as most of those starts put it in a ready hole in the layer. Its state is only the lowest that stayed whole."]}, "run_times": ["a search for a fragment's layers with the learned potential PET-MAD (250 atoms): 6,349 s on 16 vCPUs (AMD EPYC).", "anneals by molecular dynamics, and relaxations with a learned potential, and not DFT (152 atoms): 134 s on one shared H100.", "relaxations with a learned potential, and not DFT, 2 runs (152 to 180 atoms): 2 s each on one shared H100.", "rev-vdW-DF2 relaxation of a slab in our DFT code, 10 runs (152 to 180 atoms): 220 to 1,810 s each on 16 vCPUs (AMD EPYC, Intel Xeon).", "rev-vdW-DF2 single point on a slab in our DFT code, with a search for lower electronic states, 5 runs (152 to 180 atoms): 79 to 370 s each on 16 vCPUs (AMD EPYC, Intel Xeon).", "a search for a fragment's poses with the learned potential PET-MAD (138 atoms): 2,880 s on 16 vCPUs (AMD EPYC).", "a search for a fragment's poses among spectators with the learned potential PET-MAD (180 atoms): 3,648 s on 16 vCPUs (AMD EPYC).", "a search for spectators' places around a held fragment with the learned potential PET-MAD (180 atoms): 934 s on 16 vCPUs (Intel Xeon).", "r²SCAN+rVV10 single point on a slab in our DFT code, with a search for lower electronic states, 4 runs (152 to 180 atoms): 210 to 389 s each on 16 vCPUs (AMD EPYC, Intel Xeon).", "optB88-vdW single point on a slab in our DFT code, with a search for lower electronic states, 4 runs (152 to 180 atoms): 100 to 164 s each on 16 vCPUs (AMD EPYC, Intel Xeon).", "RPBE single point on a slab in our DFT code, with a search for lower electronic states, 4 runs (152 to 180 atoms): 72 to 186 s each on 16 vCPUs (AMD EPYC, Intel Xeon).", "rev-vdW-DF2 force constants of an adsorbate by finite differences in our DFT code, 5 runs (180 atoms): 1,347 to 2,687 s each on 16 vCPUs (Intel Xeon).", "rev-vdW-DF2 relaxation with a molecule's height held in our DFT code, with the learned potential PET-MAD choosing the steps, 2 runs (180 atoms): 373 to 649 s each on 16 vCPUs (AMD EPYC, Intel Xeon).", "a run of our DFT code that needed more memory (180 atoms): 259 s on 16 vCPUs (AMD EPYC).", "rev-vdW-DF2 single point on a slab in our DFT code, with a search for lower electronic states (180 atoms): 191 s on 32 vCPUs (AMD EPYC)."]}